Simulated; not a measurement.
{"material": "I4/mmm Ba₄Sb₂O(001) on R-3c GaF₃(10-14)", "family": "junctions of semiconductors and insulators", "design": {"substrate": "GaF3", "film": "Ba4Sb2O", "fit": 1}, "method": "One abrupt interface between two stoichiometric slabs in vacuum, at 0 K, with the film strained to the substrate. Indices are on the axes of each space group's standard setting. Each crystal was relaxed beforehand in r²SCAN+rVV10 in VASP. The learned potential PET-MAD ranked its faces and endings, and with D3 chose the arrangement, and but for magnetic metals and some other magnets set the film's thinning and inner displacements and each slab's far face, which DFT holds as they are. r²SCAN+rVV10 in our DFT code (PAW, 480 eV, dipole correction) relaxed up to 6 Å on each side of the interface, and the same atoms of each slab alone, for up to three pairs of endings. The values are those of the pair with the highest work of separation less the cost of its two cuts, which is the potential's less what the bare slabs gain in DFT. Band edges are those of the unstrained bulk crystals in HSE06, plus any spin–orbit shift from r²SCAN in VASP, lined up by the atoms' potentials in each slab's middle, and followed to the interface along any field there.", "check_against_measurements": {"summary": "The valence offsets were compared with published measurements on 103 pairs, whatever face was measured, and the conduction offsets on 40, many of them derived from measured gaps. They were 0.91 and 0.93 eV off (root mean square). Half of the valence offsets were within 0.38 eV, but 19 missed by over 1 eV, and the worst by 3.9 eV. Sorted afterwards, those with a face that is said to be made neutral by a partly filled plane, or with a warning of a field, did no better than predicting no change, and those with a gap of over 6 eV were about 1.2 eV off. The work and the dipole are unchecked. About a fifth of the library was added after this comparison: most of its magnets, ordered alloys and semimetals, every crystal of over 24 atoms, and those with Pr, Nd or a noble gas.", "properties": {"valence offset": {"bar": "missed, with a mean error in a change of 0.92 eV, against a bar of 0.35 and 1.76 for predicting no change", "least_change_taken_as_resolved": "0.95 eV"}, "conduction offset": {"bar": "missed, with a mean error in a change of 0.70 eV, against a bar of 0.35 and 1.42 for predicting no change", "least_change_taken_as_resolved": "0.95 eV"}}}, "known_limit": "Our DFT code often warns that a k-mesh, which is shifted off Γ, lacks the crystal's symmetry. For 107 bulk crystals with that warning, the HSE06 gaps were within 0.1 eV of VASP's. Its effect on the slabs is untested.", "warnings": ["Nothing tests how far the two crystals would react in time, or whether this interface could be grown. Other faces, endings or oxygen contents can give very different values."], "caution": "Some of these results are doubtful; see the notes after them.", "substrate": {"formula": "GaF3", "space_group": "R-3c", "lattice_lengths_A": [4.829, 4.829, 13.186], "face": "(10-14)", "cells_in_the_ending": 1, "outer_planes_before_relaxing": "F₂, Ga₂F₂ at 0.9 Å, F₂ at 1.9 Å, F₂ at 2.6 Å", "on_the_relaxed_bare_face": "each element's outermost atom lies at a depth of 0.0 Å for F and 1.5 Å for Ga", "hse06_gap_eV": 7.76, "r2scan_rvv10_gap_without_spin_orbit_coupling_eV": 6.19, "spin_orbit_coupling_included": true, "bare_ionisation_energy_eV": 13.54, "bare_electron_affinity_eV": 5.78}, "film": {"formula": "Ba4Sb2O", "space_group": "I4/mmm", "lattice_lengths_A": [5.251, 5.251, 18.231], "face": "(001)", "cells_in_the_ending": 1, "outer_planes_before_relaxing": "Ba, Sb at 0.6 Å", "on_the_relaxed_bare_face": "each element's outermost atom lies at a depth of 0.0 Å for Ba, 0.6 Å for Sb and 2.6 Å for O", "note": "The lattice lengths are the unstrained crystal's, and the bare levels the strained film's.", "hse06_gap_eV": 0.96, "r2scan_rvv10_gap_without_spin_orbit_coupling_eV": 0.91, "spin_orbit_coupling_included": true, "bare_ionisation_energy_eV": 3.26, "bare_electron_affinity_eV": 2.3}, "fit": "4 cells of Ba₄Sb₂O(001) on 3 of GaF₃(10-14), with [1-10] along [20-2-1], in 102.9 Å² and 252 atoms; the film is strained by −2.5% and −4.4% in the plane and +2.4% along its normal", "values": {"valence_offset_eV": 8.15, "conduction_offset_eV": 1.34, "work_of_separation_J_per_m2": 0.6, "shortest_distance_across_A": 2.58, "interface_dipole_eV": -2.14, "alignment": "a broken gap (type III), with the lower conduction edge in GaF₃ and the higher valence edge in Ba₄Sb₂O"}, "standard_errors": {"valence_offset_eV": 0.2, "conduction_offset_eV": 0.2, "interface_dipole_eV": 0.2}, "definitions": {"valence_offset_eV": "The film's valence edge less the substrate's.", "conduction_offset_eV": "The film's conduction edge less the substrate's.", "work_of_separation_J_per_m2": "The energy to part the interface into two relaxed slabs, with the film still strained.", "shortest_distance_across_A": "The shortest distance between an atom of the substrate and one of the film.", "interface_dipole_eV": "How far joining raises the film's levels against the substrate's, from where a common vacuum level puts them.", "standard_errors": "Rough allowances for tied endings, a field in a slab, charge in r²SCAN's bands or a semimetal's gap on the k-mesh. They aren't statistical, and leave out the method's own error."}, "search": ["the learned potential PET-MAD, with D3's dispersion, relaxed 32 placings, and has a work of separation of 1.12 J/m² for this one", "GaF₃ ends, before relaxing and in one cell of its face, in F₂, Ga₂F₂ at 0.9 Å, F₂ at 1.9 Å, F₂ at 2.6 Å", "Ba₄Sb₂O ends, before relaxing and in one cell of its face, in Ba, Sb at 0.6 Å"], "other_endings": [], "bonding": "shortest distance across 2.58 Å (Ba–F, the film's atom first); contacts within 1.17 times their covalent radii and 0.7 Å of both atoms' shortest: Ba–F 5.8 per nm² at 2.58–2.74 Å", "structure": {"cell_A": [[0.0, 7.1, 0.0], [-14.487, 0.0, 0.0], [0.0, 0.0, 60.48]], "symbols": "F F Ga Ga F F F F F F Ga Ga F F F F F F Ga Ga F F F F F F Ga Ga F F F F F F Ga Ga F F F F F F Ga Ga F F F F F F Ga Ga F F F F F F Ga Ga F F F F F F Ga Ga F F F F F F Ga Ga F F F F F F Ga Ga F F F F F F Ga Ga F F F F F F Ga Ga F F F F F F Ga Ga F F F F F F Ga Ga F F F F F F Ga Ga F F F F F F Ga Ga F F F F F F Ga Ga F F F F F F Ga Ga F F F F F F Ga Ga F F F F F F Ga Ga F F F F Ba Sb Ba Ba O Sb Ba Ba Sb Ba Ba O Sb Ba Ba Sb Ba Ba O Sb Ba Ba Sb Ba Ba O Sb Ba Ba Sb Ba Ba O Sb Ba Ba Sb Ba Ba O Sb Ba Ba Sb Ba Ba O Sb Ba Ba Sb Ba Ba O Sb Ba Ba Sb Ba Ba O Sb Ba Ba Sb Ba Ba O Sb Ba Ba Sb Ba Ba O Sb Ba Ba Sb Ba Ba O Sb Ba", "substrate_atoms": 168, "positions_from_the_learned_potential_A": [[-8.77, 5.49, 7.07], [-5.75, 1.96, 7.1], [-9.71, 1.6, 8.55], [-9.6, 5.15, 8.54], [-8.99, 3.36, 8.65], [-5.48, 6.91, 8.65], [-6.36, 4.6, 9.39], [-8.12, 1.05, 9.39], [-5.76, 1.95, 10.17], [-8.72, 5.5, 10.16], [-7.22, 4.88, 11.09], [-7.27, 1.33, 11.09], [-6.6, 6.67, 11.11], [-7.89, 3.12, 11.11], [-8.8, 0.76, 12.02], [-5.69, 4.31, 12.01], [-8.12, 5.19, 12.73], [-6.37, 1.64, 12.73], [-9.66, 1.06, 13.67], [-9.66, 4.61, 13.67], [-9.0, 2.84, 13.67], [-5.49, 6.39, 13.67], [-6.37, 4.03, 14.61], [-8.12, 0.48, 14.61], [-5.71, 1.38, 15.32], [-8.78, 4.93, 15.32], [-7.24, 4.35, 16.26], [-7.24, 0.8, 16.26], [-6.59, 6.12, 16.26], [-7.9, 2.57, 16.26], [-8.78, 0.22, 17.2], [-5.71, 3.77, 17.2], [-8.12, 4.66, 17.91], [-6.37, 1.11, 17.91], [-9.66, 0.53, 18.85], [-9.66, 4.08, 18.85], [-9.0, 2.31, 18.85], [-5.49, 5.86, 18.85], [-6.36, 3.48, 19.85], [-8.1, 7.01, 19.77], [-5.65, 0.82, 20.59], [-8.84, 4.38, 20.58], [-7.29, 3.8, 21.4], [-7.23, 0.25, 21.35], [-6.59, 5.56, 21.54], [-7.93, 2.01, 21.48], [-8.76, 6.65, 22.29], [-5.81, 3.17, 22.46], [-8.11, 4.04, 23.24], [-6.53, 0.58, 23.15], [-9.57, 6.99, 23.88], [-9.73, 3.44, 23.88], [-8.98, 1.69, 24.02], [-5.46, 5.35, 24.03], [-5.2, 3.39, 25.65], [-8.64, 6.6, 25.36], [-3.94, 5.49, 7.07], [-0.92, 1.96, 7.1], [-4.88, 1.6, 8.55], [-4.78, 5.15, 8.54], [-4.16, 3.36, 8.65], [-0.65, 6.91, 8.65], [-1.53, 4.6, 9.39], [-3.29, 1.05, 9.39], [-0.93, 1.95, 10.17], [-3.89, 5.5, 10.16], [-2.39, 4.88, 11.09], [-2.44, 1.33, 11.09], [-1.77, 6.67, 11.11], [-3.06, 3.12, 11.11], [-3.97, 0.76, 12.02], [-0.86, 4.31, 12.01], [-3.29, 5.19, 12.73], [-1.54, 1.64, 12.73], [-4.83, 1.06, 13.67], [-4.83, 4.61, 13.67], [-4.17, 2.84, 13.67], [-0.66, 6.39, 13.67], [-1.54, 4.03, 14.61], [-3.29, 0.48, 14.61], [-0.88, 1.38, 15.32], [-3.95, 4.93, 15.32], [-2.41, 4.35, 16.26], [-2.41, 0.8, 16.26], [-1.76, 6.12, 16.26], [-3.07, 2.57, 16.26], [-3.95, 0.22, 17.2], [-0.88, 3.77, 17.2], [-3.29, 4.66, 17.91], [-1.54, 1.11, 17.91], [-4.83, 0.53, 18.85], [-4.83, 4.08, 18.85], [-4.17, 2.31, 18.85], [-0.66, 5.86, 18.85], [-1.52, 3.48, 19.86], [-3.31, 7.03, 19.86], [-0.85, 0.82, 20.59], [-3.99, 4.38, 20.59], [-2.42, 3.83, 21.42], [-2.41, 0.28, 21.42], [-1.77, 5.6, 21.52], [-3.07, 2.05, 21.52], [-3.89, 6.74, 22.51], [-0.94, 3.19, 22.5], [-3.21, 4.14, 23.22], [-1.61, 0.6, 23.21], [-4.96, 0.08, 23.94], [-4.81, 3.58, 23.92], [-4.16, 1.79, 23.94], [-0.67, 5.36, 23.91], [-14.35, 3.74, 25.71], [-5.02, 0.17, 25.72], [-13.6, 5.49, 7.07], [-10.58, 1.96, 7.1], [-0.05, 1.6, 8.55], [-14.43, 5.15, 8.54], [-13.82, 3.36, 8.65], [-10.31, 6.91, 8.65], [-11.19, 4.6, 9.39], [-12.95, 1.05, 9.39], [-10.59, 1.95, 10.17], [-13.55, 5.5, 10.16], [-12.05, 4.88, 11.09], [-12.1, 1.33, 11.09], [-11.43, 6.67, 11.11], [-12.72, 3.12, 11.11], [-13.62, 0.76, 12.02], [-10.52, 4.31, 12.01], [-12.95, 5.19, 12.73], [-11.19, 1.64, 12.73], [-14.49, 1.06, 13.67], [-14.49, 4.61, 13.67], [-13.83, 2.84, 13.67], [-10.32, 6.39, 13.67], [-11.19, 4.03, 14.61], [-12.95, 0.48, 14.61], [-10.54, 1.38, 15.32], [-13.61, 4.93, 15.32], [-12.07, 4.35, 16.26], [-12.07, 0.8, 16.26], [-11.42, 6.12, 16.26], [-12.73, 2.57, 16.26], [-13.61, 0.22, 17.2], [-10.54, 3.77, 17.2], [-12.95, 4.66, 17.91], [-11.19, 1.11, 17.91], [-14.49, 0.53, 18.85], [-14.49, 4.08, 18.85], [-13.83, 2.31, 18.85], [-10.32, 5.86, 18.85], [-11.21, 3.46, 19.78], [-12.96, 7.03, 19.85], [-10.47, 0.84, 20.58], [-13.66, 4.38, 20.59], [-12.08, 3.8, 21.36], [-12.02, 0.26, 21.41], [-11.39, 5.56, 21.48], [-12.72, 2.01, 21.54], [-13.5, 6.72, 22.46], [-10.56, 3.11, 22.31], [-12.79, 4.13, 23.16], [-11.19, 0.5, 23.23], [-0.02, 0.04, 23.91], [-14.37, 3.64, 23.93], [-13.86, 1.81, 24.03], [-10.32, 5.24, 24.02], [-10.61, 3.07, 25.4], [-14.1, 6.92, 25.63], [-7.75, 5.57, 53.41], [-7.75, 2.02, 52.8], [-9.57, 0.24, 50.32], [-5.94, 0.24, 50.32], [-7.75, 5.57, 50.76], [-7.76, 2.02, 47.61], [-7.76, 5.57, 46.98], [-7.76, 2.02, 44.08], [-7.75, 5.57, 43.44], [-5.94, 0.24, 40.86], [-9.56, 0.24, 40.86], [-7.75, 2.02, 40.87], [-7.76, 5.57, 38.28], [-7.76, 2.02, 37.65], [-7.76, 5.57, 34.74], [-7.75, 2.02, 34.11], [-9.56, 0.24, 31.53], [-5.94, 0.24, 31.56], [-7.76, 5.57, 32.09], [-7.77, 2.02, 28.98], [-7.67, 5.68, 27.76], [-0.51, 5.57, 53.41], [-0.51, 2.02, 52.8], [-2.32, 0.24, 50.32], [-13.18, 0.24, 50.32], [-0.51, 5.57, 50.76], [-0.51, 2.02, 47.61], [-0.51, 5.57, 46.98], [-0.51, 2.02, 44.08], [-0.51, 5.57, 43.44], [-13.19, 0.24, 40.86], [-2.32, 0.24, 40.86], [-0.51, 2.02, 40.87], [-0.51, 5.57, 38.28], [-0.51, 2.02, 37.65], [-0.51, 5.57, 34.74], [-0.51, 2.02, 34.11], [-2.32, 0.24, 31.53], [-13.18, 0.24, 31.54], [-0.51, 5.57, 32.08], [-0.51, 2.0, 29.05], [-0.39, 5.5, 27.83], [-11.37, 2.02, 53.41], [-11.38, 5.57, 52.8], [-13.19, 3.79, 50.32], [-9.56, 3.79, 50.32], [-11.37, 2.02, 50.76], [-11.38, 5.57, 47.61], [-11.38, 2.02, 46.98], [-11.38, 5.57, 44.08], [-11.37, 2.02, 43.44], [-9.56, 3.79, 40.86], [-13.19, 3.79, 40.86], [-11.38, 5.57, 40.87], [-11.38, 2.02, 38.28], [-11.38, 5.57, 37.65], [-11.38, 2.02, 34.74], [-11.37, 5.57, 34.11], [-13.19, 3.79, 31.56], [-9.55, 3.79, 31.53], [-11.37, 2.02, 32.07], [-11.36, 5.58, 28.99], [-11.42, 2.14, 27.83], [-4.13, 2.02, 53.41], [-4.13, 5.57, 52.8], [-5.94, 3.79, 50.32], [-2.32, 3.79, 50.32], [-4.13, 2.02, 50.76], [-4.13, 5.57, 47.61], [-4.13, 2.02, 46.98], [-4.13, 5.57, 44.08], [-4.13, 2.02, 43.44], [-2.32, 3.79, 40.86], [-5.94, 3.79, 40.86], [-4.13, 5.57, 40.87], [-4.13, 2.02, 38.28], [-4.13, 5.57, 37.65], [-4.13, 2.02, 34.74], [-4.13, 5.57, 34.11], [-5.94, 3.79, 31.54], [-2.32, 3.78, 31.53], [-4.14, 2.02, 32.09], [-4.14, 5.55, 29.04], [-4.27, 1.95, 27.81]], "relaxed_positions_A": [[-8.77, 5.49, 7.07], [-5.75, 1.96, 7.1], [-9.71, 1.6, 8.55], [-9.6, 5.15, 8.54], [-8.99, 3.36, 8.65], [-5.48, 6.91, 8.65], [-6.36, 4.6, 9.39], [-8.12, 1.05, 9.39], [-5.76, 1.95, 10.17], [-8.72, 5.5, 10.16], [-7.22, 4.88, 11.09], [-7.27, 1.33, 11.09], [-6.6, 6.67, 11.11], [-7.89, 3.12, 11.11], [-8.8, 0.76, 12.02], [-5.69, 4.31, 12.01], [-8.12, 5.19, 12.73], [-6.37, 1.64, 12.73], [-9.66, 1.06, 13.67], [-9.66, 4.61, 13.67], [-9.0, 2.84, 13.67], [-5.49, 6.39, 13.67], [-6.37, 4.03, 14.61], [-8.12, 0.48, 14.61], [-5.71, 1.38, 15.32], [-8.78, 4.93, 15.32], [-7.24, 4.35, 16.26], [-7.24, 0.8, 16.26], [-6.59, 6.12, 16.26], [-7.9, 2.57, 16.26], [-8.78, 0.22, 17.2], [-5.71, 3.77, 17.2], [-8.12, 4.66, 17.91], [-6.37, 1.11, 17.91], [-9.66, 0.53, 18.85], [-9.66, 4.08, 18.85], [-9.0, 2.31, 18.85], [-5.49, 5.86, 18.85], [-6.35, 3.51, 19.83], [-8.11, 7.03, 19.75], [-5.7, 0.84, 20.52], [-8.81, 4.39, 20.51], [-7.29, 3.81, 21.46], [-7.26, 0.25, 21.39], [-6.59, 5.58, 21.49], [-7.93, 2.02, 21.42], [-8.78, 6.69, 22.31], [-5.77, 3.19, 22.45], [-8.14, 4.03, 23.18], [-6.5, 0.63, 23.12], [-9.55, 6.96, 23.98], [-9.77, 3.41, 23.98], [-8.99, 1.68, 24.12], [-5.47, 5.37, 24.06], [-5.39, 3.37, 25.68], [-8.31, 6.45, 25.19], [-3.94, 5.49, 7.07], [-0.92, 1.96, 7.1], [-4.88, 1.6, 8.55], [-4.78, 5.15, 8.54], [-4.16, 3.36, 8.65], [-0.65, 6.91, 8.65], [-1.53, 4.6, 9.39], [-3.29, 1.05, 9.39], [-0.93, 1.95, 10.17], [-3.89, 5.5, 10.16], [-2.39, 4.88, 11.09], [-2.44, 1.33, 11.09], [-1.77, 6.67, 11.11], [-3.06, 3.12, 11.11], [-3.97, 0.76, 12.02], [-0.86, 4.31, 12.01], [-3.29, 5.19, 12.73], [-1.54, 1.64, 12.73], [-4.83, 1.06, 13.67], [-4.83, 4.61, 13.67], [-4.17, 2.84, 13.67], [-0.66, 6.39, 13.67], [-1.54, 4.03, 14.61], [-3.29, 0.48, 14.61], [-0.88, 1.38, 15.32], [-3.95, 4.93, 15.32], [-2.41, 4.35, 16.26], [-2.41, 0.8, 16.26], [-1.76, 6.12, 16.26], [-3.07, 2.57, 16.26], [-3.95, 0.22, 17.2], [-0.88, 3.77, 17.2], [-3.29, 4.66, 17.91], [-1.54, 1.11, 17.91], [-4.83, 0.53, 18.85], [-4.83, 4.08, 18.85], [-4.17, 2.31, 18.85], [-0.66, 5.86, 18.85], [-1.52, 3.51, 19.83], [-3.32, 7.06, 19.83], [-0.88, 0.84, 20.52], [-3.95, 4.39, 20.52], [-2.41, 3.84, 21.46], [-2.43, 0.29, 21.47], [-1.77, 5.62, 21.49], [-3.07, 2.07, 21.5], [-3.93, 6.8, 22.51], [-0.91, 3.24, 22.49], [-3.24, 4.15, 23.2], [-1.59, 0.6, 23.2], [-4.99, 0.1, 24.02], [-4.83, 3.59, 23.99], [-4.12, 1.8, 24.07], [-0.72, 5.35, 24.0], [-14.12, 3.79, 25.77], [-5.31, 0.24, 25.79], [-13.6, 5.49, 7.07], [-10.58, 1.96, 7.1], [-0.05, 1.6, 8.55], [-14.43, 5.15, 8.54], [-13.82, 3.36, 8.65], [-10.31, 6.91, 8.65], [-11.19, 4.6, 9.39], [-12.95, 1.05, 9.39], [-10.59, 1.95, 10.17], [-13.55, 5.5, 10.16], [-12.05, 4.88, 11.09], [-12.1, 1.33, 11.09], [-11.43, 6.67, 11.11], [-12.72, 3.12, 11.11], [-13.62, 0.76, 12.02], [-10.52, 4.31, 12.01], [-12.95, 5.19, 12.73], [-11.19, 1.64, 12.73], [-14.49, 1.06, 13.67], [-14.49, 4.61, 13.67], [-13.83, 2.84, 13.67], [-10.32, 6.39, 13.67], [-11.19, 4.03, 14.61], [-12.95, 0.48, 14.61], [-10.54, 1.38, 15.32], [-13.61, 4.93, 15.32], [-12.07, 4.35, 16.26], [-12.07, 0.8, 16.26], [-11.42, 6.12, 16.26], [-12.73, 2.57, 16.26], [-13.61, 0.22, 17.2], [-10.54, 3.77, 17.2], [-12.95, 4.66, 17.91], [-11.19, 1.11, 17.91], [-14.49, 0.53, 18.85], [-14.49, 4.08, 18.85], [-13.83, 2.31, 18.85], [-10.32, 5.86, 18.85], [-11.21, 3.48, 19.75], [-12.96, 7.06, 19.83], [-10.51, 0.85, 20.51], [-13.62, 4.39, 20.52], [-12.06, 3.8, 21.39], [-12.03, 0.26, 21.45], [-11.39, 5.57, 21.42], [-12.73, 2.03, 21.49], [-13.55, 6.74, 22.43], [-10.55, 3.14, 22.31], [-12.82, 4.17, 23.12], [-11.18, 0.48, 23.18], [-0.0, 0.03, 23.97], [-14.35, 3.64, 24.0], [-13.86, 1.82, 24.04], [-10.33, 5.23, 24.12], [-10.98, 2.9, 25.23], [-13.91, 6.87, 25.63], [-7.74, 5.58, 53.19], [-7.74, 2.02, 52.58], [-9.55, 0.25, 50.09], [-5.93, 0.25, 50.1], [-7.74, 5.58, 50.54], [-7.74, 2.03, 47.39], [-7.74, 5.58, 46.75], [-7.74, 2.03, 43.85], [-7.74, 5.58, 43.22], [-5.93, 0.25, 40.63], [-9.55, 0.25, 40.64], [-7.74, 2.03, 40.64], [-7.74, 5.58, 38.05], [-7.74, 2.03, 37.42], [-7.74, 5.58, 34.52], [-7.74, 2.03, 33.89], [-9.55, 0.26, 31.31], [-5.94, 0.25, 31.35], [-7.74, 5.58, 31.87], [-7.76, 2.06, 28.72], [-7.44, 5.68, 27.5], [-0.49, 5.58, 53.19], [-0.5, 2.02, 52.58], [-2.31, 0.25, 50.09], [-13.17, 0.25, 50.1], [-0.49, 5.58, 50.54], [-0.5, 2.03, 47.39], [-0.5, 5.58, 46.75], [-0.5, 2.03, 43.85], [-0.5, 5.58, 43.22], [-13.17, 0.25, 40.63], [-2.31, 0.25, 40.64], [-0.5, 2.03, 40.64], [-0.5, 5.58, 38.05], [-0.5, 2.03, 37.42], [-0.5, 5.58, 34.52], [-0.5, 2.03, 33.89], [-2.31, 0.23, 31.35], [-13.17, 0.25, 31.36], [-0.49, 5.57, 31.85], [-0.54, 1.98, 28.79], [-0.38, 5.51, 27.71], [-11.36, 2.03, 53.19], [-11.36, 5.57, 52.58], [-13.17, 3.8, 50.09], [-9.55, 3.8, 50.1], [-11.36, 2.03, 50.54], [-11.36, 5.58, 47.39], [-11.36, 2.03, 46.75], [-11.36, 5.58, 43.85], [-11.36, 2.03, 43.22], [-9.55, 3.8, 40.63], [-13.17, 3.8, 40.64], [-11.36, 5.58, 40.64], [-11.36, 2.03, 38.05], [-11.36, 5.58, 37.42], [-11.36, 2.03, 34.52], [-11.36, 5.58, 33.89], [-13.17, 3.8, 31.36], [-9.55, 3.82, 31.31], [-11.35, 2.03, 31.84], [-11.34, 5.61, 28.72], [-11.54, 2.11, 27.62], [-4.12, 2.03, 53.19], [-4.12, 5.57, 52.58], [-5.93, 3.8, 50.09], [-2.3, 3.8, 50.1], [-4.12, 2.03, 50.54], [-4.12, 5.58, 47.39], [-4.12, 2.03, 46.75], [-4.12, 5.58, 43.85], [-4.12, 2.03, 43.22], [-2.31, 3.8, 40.63], [-5.93, 3.8, 40.64], [-4.12, 5.58, 40.64], [-4.12, 2.03, 38.05], [-4.12, 5.58, 37.42], [-4.12, 2.03, 34.52], [-4.12, 5.58, 33.89], [-5.94, 3.8, 31.35], [-2.31, 3.78, 31.35], [-4.13, 2.02, 31.86], [-4.05, 5.54, 28.77], [-4.27, 1.96, 27.66]], "largest_force_eV_per_A": 0.075}, "notes_on_the_results": {"warnings": ["The slab of GaF₃ carries a field, by which its levels are put 0.20 eV lower at the interface than in its middle. The values are less sure for that.", "The slab of Ba₄Sb₂O carries a field, by which its levels are put 0.50 eV higher at the interface than in its middle. The values are less sure for that.", "In r²SCAN's narrower gaps the two crystals' bands overlap, so charge that passes between them may make the offsets too small.", "The joined cell has rearranged, moving an atom of F in GaF₃ by 2.3 Å, and another search could end elsewhere.", "The calculated cell of GaF₃ differs in shape from its measured one by over 5%, so the fit and the strains may not be the real crystal's."]}, "run_times": ["structure search with the learned potential PET-MAD and D3 (252 atoms): 689 s on 16 vCPUs (Intel Xeon).", "r²SCAN+rVV10 potentials and edges of a bulk crystal in our DFT code, 2 runs (7 to 8 atoms): 7 s each on 16 vCPUs (AMD EPYC).", "HSE06 band edges of a bulk crystal in our DFT code, 2 runs (7 to 8 atoms): 7 to 15 s each on 16 vCPUs (AMD EPYC, Intel Xeon).", "r²SCAN+rVV10 relaxation of a slab in our DFT code, 3 runs (84 to 252 atoms): 175 to 1,819 s each on 16 vCPUs (Intel Xeon).", "r²SCAN+rVV10 single point of a slab in our DFT code (252 atoms): 367 s on 60 vCPUs (Intel Xeon).", "r²SCAN+rVV10 single point of a slab in our DFT code, 2 runs (84 to 168 atoms): 59 to 107 s each on 16 vCPUs (Intel Xeon)."]}